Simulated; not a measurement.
{"formula": "MgIrCuZn", "space_group": "F-43m", "property": "Mössbauer parameters", "of": {"nucleus": "193Ir"}, "method": {"name": "r²SCAN", "program": "dft", "known_error": "In our tests its isomer shifts missed 7 measured ones by 0.12 mm/s on average, of a range of 2.5, but none was in an alloy."}, "notes": ["The parameters are for atoms at rest. They are calculated with harder PAW data than usual. Velocities are for the γ ray of 73 keV.", "The isomer shift is against Ir metal, from the density at the nucleus by a straight line that is fitted to the measured shifts of 7 sites. So few sites make the known error itself unsure, and five of them are complex ions, which we calculated in salts of our own choice.", "The values leave out spin–orbit coupling."], "structure": {"cell": {"a": 6.05}, "sites": [["Mg", "4a", 0, 0, 0], ["Ir", "4c", 0.25, 0.25, 0.25], ["Cu", "4d", 0.75, 0.75, 0.75], ["Zn", "4b", 0.5, 0.5, 0.5]], "relaxed_in": "r²SCAN", "starting_structure": "a calculated one from the Open Quantum Materials Database"}, "values": {"sites": {"Ir": {"isomer_shift_mm_per_s": 0.2, "quadrupole_splitting_mm_per_s": 0}}}, "ground_state": {"method": "r²SCAN", "program": "dft", "energy_above_hull_meV_per_atom": 69, "magnetic_order": "none"}, "notes_on_the_results": {"notes": ["By Löwdin's projections, Ir's d orbitals hold 8.73 electrons. These counts move charge from anions to cations, so they compare only between sites with like neighbours, and to about 0.03 electron."]}, "run_times": {"this_property": ["r²SCAN single point with electric field gradients, 2 runs (4 atoms, 800 eV cutoff): 51 s (19×19×19 k-mesh) and 1.8 min (26×26×26 k-mesh) on 4 vCPUs (AMD EPYC).", "r²SCAN single point (4 atoms, 16×16×16 k-mesh): 15 s on 4 vCPUs (AMD EPYC).", "Together these used 11 vCPU-minutes."]}}